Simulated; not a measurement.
{"formula": "InPS4", "space_group": "I-4", "property": "dielectric response", "method": {"name": "r²SCAN perturbation theory, at 0 K", "program": "dft", "known_error": "In our tests against measurements, in r²SCAN, electronic permittivities of main-group and closed-shell compounds were typically 4% too high (65 crystals), and static ones under 20 were 4% off (85, mostly measured at room temperature)."}, "notes": ["The indices and the reflectance, at normal incidence, hold well below the gap and above the vibrations, and the polarisability is by Clausius and Mossotti's relation. A single permittivity is a mean over directions, and the single index and the reflectance follow from the mean electronic permittivity. The principal indices are listed lowest first, and the birefringence is their spread.", "Tensors have x along a and y in the plane of a and b, and a Born tensor is that of the atom at its site's listed position, with a row for each direction of the field.", "The listed frequencies are harmonic, at Γ and transverse, with each degenerate set given once. Stability away from Γ wasn't calculated.", "The static permittivity is for a cell that keeps its shape, so it leaves out any part from a piezoelectric strain.", "The remaining notes are on the crystal's structure and ground state.", "The gap in r²SCAN is typically 20 to 30% too narrow, by our tests."], "caution": "The crystal's structure or ground state is in some doubt; see the notes after the results.", "values": {"static_permittivity": 8.48, "electronic_permittivity": 5.11, "ionic_permittivity": 3.37, "refractive_index": 2.26, "principal_refractive_indices": [2.242, 2.242, 2.299], "birefringence": 0.057, "reflectance_below_the_gap": 0.15, "electronic_polarisability_Å3_per_formula_unit": 20.7, "static_permittivity_tensor": [[7.65, 0, 0], [0, 7.65, 0], [0, 0, 10.1]], "electronic_permittivity_tensor": [[5.03, 0, 0], [0, 5.03, 0], [0, 0, 5.29]], "born_charges_e": [{"site": "In", "mean": 3.03, "tensor": [[2.94, 0.75, 0], [-0.75, 2.94, 0], [0, 0, 3.2]]}, {"site": "P", "mean": 2.93, "tensor": [[2.83, -1.32, 0], [1.32, 2.83, 0], [0, 0, 3.14]]}, {"site": "S", "mean": -1.49, "tensor": [[-1.77, 0.34, -0.71], [0.05, -1.12, 0.17], [-0.75, 0.23, -1.58]]}], "infrared_active_frequencies_cm-1": [84, 113, 175, 255, 317, 330, 509, 547], "permittivity_that_each_adds": [0.71, 1.25, 0.38, 0.01, 0.14, 0.31, 0.22, 0.35], "other_optical_frequencies_cm-1": [154, 265, 414], "highest_polar_longitudinal_frequency_cm-1": 576}, "measured": ["Measured: refractive index 2.4518 (at 577 nm, along c).", "Measured: refractive index 2.5125 (at 508.6 nm, along c)."], "structure": {"cell": {"a": 5.757, "c": 9.043}, "sites": [["In", "2a", 0, 0, 0], ["P", "2c", 0, 0.5, 0.25], ["S", "8g", 0.1953, 0.2688, 0.3693]], "relaxed_in": "r²SCAN", "starting_structure": "a measured one from the Crystallography Open Database"}, "ground_state": {"method": "r²SCAN", "program": "dft", "energy_above_hull_meV_per_atom": 0, "magnetic_order": "none"}, "notes_on_the_results": {"notes": ["Of the 3.37 that the ions add to the mean permittivity, 1.25 comes from the vibration at 113 cm⁻¹ (kinetic energy 51% In and 47% S), 0.71 from that at 84 cm⁻¹ (81% S and 17% In) and 0.38 from that at 175 cm⁻¹ (50% S, 30% In and 20% P). The polar vibrations' mean frequency, weighted by what each adds and taken over inverse squares, is 124 cm⁻¹.", "The lowest optical vibration's kinetic energy is 81% S and 17% In, and the highest one's 62% P and 38% S.", "The remaining notes are on the crystal's structure and ground state.", "Learned potentials relaxed some other structures of this formula and put them higher, and DFT didn't calculate them, so one may still be lower."]}, "run_times": {"this_property": ["r²SCAN DFPT Γ-point phonons, permittivity and Born charges with their ground state (6 atoms, 5×5×5 k-mesh, 5×5×5 k-mesh for the density and further k-points of its own for the field's response): 17 s on 16 vCPUs (AMD EPYC)."]}}